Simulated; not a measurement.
{"formula": "ZrTeSeS", "space_group": "P2_1/m", "property": "surface energy and work function", "of": {"face": "(1 0 -1)", "termination": "Se, with Zr at 1.57 Å beneath it as cut"}, "method": {"name": "r²SCAN+rVV10 on a slab", "program": "dft", "known_error": "In our r²SCAN tests, work functions were 0.2 eV too low on average and up to 0.7 (37 faces of 16 crystals), and five elements' mean surface energies within 21% of measurement; compounds' are untested."}, "notes": ["The surface stress is rough: in our test on one face of a metal, it went from 0.8 to 1.9 N/m with the mesh and the thickness.", "Layers, chains or molecules can stay where the learned potential left them, with forces under the limit, so the outer atoms' moves are unsure.", "The cut isn't flat, but goes round some atoms.", "The cut breaks 5.4 Te–Se (2.88 Å) and 5.4 Zr–S (2.88 Å) bonds per nm², for the two new faces together.", "The slab is bare and stoichiometric. A learned potential (PET-OMat) chose its cut and starting positions, from which r²SCAN+rVV10 relaxed it. A reconstruction may have been missed, and no other thickness was tried.", "The values leave out spin–orbit coupling."], "caution": "Some of these results are doubtful; see the notes after them.", "values": {"surface_energy_J_per_m2": 0.35, "work_function_eV": null, "tensile_surface_stress_averaged_over_directions_N_per_m": 0.2, "outer_atoms_move_out_from_slab_middle_A": {"Se": 0.03}}, "structure": {"cell": {"a": 5.348, "b": 3.793, "c": 10.307, "beta": 110.14}, "sites": [["Zr", "2e", 0.1514, 0.25, 0.3605], ["Te", "2e", 0.2103, 0.25, 0.8473], ["Se", "2e", 0.7045, 0.25, 0.7935], ["S", "2e", 0.725, 0.25, 0.455]], "relaxed_in": "r²SCAN+rVV10", "starting_structure": "a calculated one from the Open Quantum Materials Database", "slab": {"atoms": 24, "thickness_A": 15.8, "surface_cell": {"a": 3.79, "b": 9.84, "gamma": 90.0}}}, "ground_state": {"method": "r²SCAN+rVV10", "program": "dft", "energy_above_hull_meV_per_atom": 53, "magnetic_order": "none"}, "notes_on_the_results": {"notes": ["The crystal has next to no gap, but the slab has one of 0.30 eV, and its Fermi level is taken at the middle of that. So its levels are unreliable, and aren't given as values.", "Another cut of this face gives 0.37 J/m².", "The remaining notes are on the crystal's structure and ground state.", "The crystal's relaxation moved far from the starting structure.", "The ground state's bands, in r²SCAN+rVV10, touch or overlap only slightly, and that functional can close a real gap."]}, "run_times": {"this_property": ["The learned potential PET-OMat, first guess at the structure, which DFT may not use (8 atoms): 9 s on 4 vCPUs (AMD EPYC).", "The learned potential PET-OMat, screening and relaxations of candidate slabs, 3 runs (at most 112 atoms): from 44 s (1 face) to 2.6 min (13 faces) on 16 vCPUs (AMD EPYC), summing to 4.3 min.", "r²SCAN+rVV10 relaxation in a fixed cell, 4 runs (cell with vacuum): from 20 s (16 atoms, 70 k-points, 4 steps) to 87 s (24 atoms, 40 k-points, 7 steps) on 16 vCPUs (Intel Xeon), summing to 4.0 min.", "r²SCAN+rVV10 single point, 7 runs: from 11 s (8 atoms, 1,170 k-points) to 63 s (24 atoms, 90 k-points, cell with vacuum) on 16 vCPUs, summing to 3.3 min.", "r²SCAN+rVV10 single point with band energies, 4 runs (cell with vacuum): from 13 s (16 atoms, 165 k-points, bands at 33 k-points) to 69 s (24 atoms, 90 k-points, bands at 21 k-points) on 16 vCPUs, summing to 2.4 min.", "Together these used 3.7 vCPU-hours.", "These runs were for 4 cuts of its faces together."]}}